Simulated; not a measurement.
{"formula": "Cu2SO4", "space_group": "C2/c", "property": "lattice thermal conductivity", "of": {"temperature_K": 600}, "method": {"name": "the phonons' Boltzmann equation with three-phonon, four-phonon and isotope scattering, and wave-like tunnelling between branches, on forces from r²SCAN", "program": "The DFT code, phono3py 4.13 and FourPhonon 1.3, with our own scripts for the force constants", "known_error": "In our tests near 300 K, some in PBEsol, crystals that were too anharmonic for this method or had imaginary modes came out at 0.3 to 4 times the measured value."}, "notes": ["The crystal is taken as perfectly ordered, and any mixing of its elements on one kind of site, as in a solid solution, would usually lower the conductivity, and greatly if their masses differ widely.", "An element's sites are numbered in the order in which the structure lists them.", "Wavevectors q are in the reciprocal axes of the conventional cell.", "The remaining notes are on the crystal's structure and ground state.", "r²SCAN binds monovalent Cu in oxides too weakly against divalent Cu and the metal, by about 0.1 eV for each Cu atom in our test against measurement. So it makes Cu₂O unstable against CuO and Cu, though the real one is stable.", "r²SCAN puts Cu's and Ag's filled d levels too high, so such a compound's gap is typically 0.8 to 1.5 eV too narrow, and can close."], "caution": "Some of these results are doubtful; see the notes after them.", "values": {"conductivity_W_per_m_K": null}, "structure": {"cell": {"a": 9.125, "b": 4.644, "c": 9.672, "beta": 117.71}, "sites": [["Cu", "8f", 0.2298, 0.047, 0.083], ["S", "4e", 0, 0.9446, 0.25], ["O", "8f", 0.0783, 0.1337, 0.39], ["O", "8f", 0.1266, 0.238, 0.7353]], "relaxed_in": "r²SCAN", "starting_structure": "a calculated one from the Open Quantum Materials Database"}, "ground_state": {"method": "r²SCAN", "program": "dft", "energy_above_hull_meV_per_atom": 101, "magnetic_order": "none"}, "notes_on_the_results": {"notes": ["The conductivity isn't settled, since the calculation gives its phonons a mean width of 14.5% of their frequencies, which is too wide for the method, whose limit is 8%. That width may be the method's error, since the crystal has stiff bonds, with phonons up to 1140 cm⁻¹, and where such bonds swing, as in a molecular ion, this method can overstate four-phonon scattering. Without four-phonon scattering, whose calculated rates are unsure once they are so high, the mean width would be 5.9%. The fitted force constants give no imaginary phonon.", "The solution itself came to 0.90 W/(m K), as a mean over directions. That and the figures below may be far off, and count as no values. In our tests, crystals that were too anharmonic mostly came out at 0.4 to 0.9 times their measured conductivities, but CuI at 4 times. The force constants were fitted to the forces in 100 randomly displaced supercells, with Born charges found by perturbation theory with r²SCAN.", "By direction, the solution came to 0.77 W/(m K) along a, 0.54 along b and 0.94 along c, and its principal values are 0.54, 0.59 and 1.57. The lowest lies along b.", "The heat capacity is 2.82 MJ/(m³ K). In displacements as large as classical thermal motion's, the cubic forces are 23% of the harmonic ones. The strongest bonds set that figure, which says little of a loosely held atom. Over all the modes, most of which carry little heat, the phonons' widths are on average 14.5% of their frequencies, and would be 5.9% without four-phonon scattering. Four-phonon collisions make 43% of the scattering of those that carry the heat.", "Half of the heat is carried by phonons below 47 cm⁻¹, and nine tenths below 298, in a spectrum that reaches 1140 and whose widest gap runs from 645 to 934. Half is carried by free paths of over 1.3 nm, in modes that hold 2.4% of the heat capacity. Half is carried by phonons that are faster than 1.8 km/s, and half by those that live longer than 0.75 ps. These medians follow whichever modes still carry the heat, so more scattering can raise them. Those figures are of the mean over directions. In the worst one, half of the heat is carried by modes that hold 0.50% of the heat capacity, and the carriers' velocities have a median component that way of 1.1 km/s, and their lifetimes a median of 1.5 ps. In the best, those are 2.9%, 1.8 km/s and 0.43 ps.", "By frequency, in steps of 100 cm⁻¹ from zero, the shares of the heat are 69, 13, 8, 3, 1 and 2%, with 4% above 600. By branch, counted from the lowest at each wavevector, the first 6 carry 17, 25, 14, 2, 2 and 1%, and the other 36 together 39%.", "These are the 8 modes with the largest shares of the heat on this mesh of 550 wavevectors, each with its number of equivalent wavevectors, its frequency, speed and lifetime, and their joint share: branch 2 at q = (1/5, 0, −1/5), ×2, 13 cm⁻¹, 1.6 km/s, 22 ps, 2.7%; branch 3 at q = (1/5, 0, 0), ×2, 32 cm⁻¹, 3.9 km/s, 2.5 ps, 1.7%; branch 1 at q = (1/5, 1/11, −1/5), ×4, 17 cm⁻¹, 1.8 km/s, 7.0 ps, 1.7%; branch 1 at q = (0, 0, 1/5), ×2, 15 cm⁻¹, 2.2 km/s, 6.5 ps, 1.4%; branch 3 at q = (0, 1/11, 0), ×2, 19 cm⁻¹, 2.9 km/s, 4.0 ps, 1.2%; branch 2 at q = (0, 1/11, 1/5), ×4, 18 cm⁻¹, 2.1 km/s, 3.8 ps, 1.2%; branch 3 at q = (1/5, 1/11, 0), ×4, 37 cm⁻¹, 3.3 km/s, 1.5 ps, 1.2%; branch 2 at q = (1/5, 0, 0), ×2, 16 cm⁻¹, 2.2 km/s, 5.0 ps, 1.2%. The modes nearest Γ also stand for the longer waves that the mesh misses, so their shares, and those of the lowest frequencies, depend on the mesh. The four-phonon rates are sampled at random, so the lifetime and share of a mode that is scattered mostly that way can be far off.", "It would be 39% higher without four-phonon scattering, the same with one isotope of each element, and the same by relaxation times, which treat every collision as resisting the flow. Tunnelling between modes gives 60% of it, or 0.54 W/(m K), which is left out of the shares of the heat above. Our own correction for the longest sound waves, which phono3py's mesh samples poorly, gives 4% of the conductivity. In grains of 100 nm, whose walls scatter every phonon, it is 0.88 W/(m K), or 98% as much. That includes 0.54 W/(m K) of tunnelling, which was calculated again with the walls' scattering added to the modes' widths. Of the heat in those grains, tunnelling aside, half is carried below 50 cm⁻¹ and nine tenths below 299, and the lowest three branches carry 54%. With tunnelling, the conductivity within such a grain is 0.76 W/(m K) along a, 0.53 along b and 0.91 along c. Tunnelling isn't calculated again for the mean values without four-phonon scattering and with one isotope of each element, but is held at 0.54 W/(m K).", "By the fitted force constants, the lowest optical mode at Γ is 56 cm⁻¹, moving the atoms mostly along b, with 85% of its kinetic energy on Cu and 14% on O; and the lowest mode of the waves that double the cell, at q = (1/2, 1/2, 0), is 36 cm⁻¹, with 54% of its kinetic energy on Cu, 32% on O (23% on O1) and 14% on S. Under 40 cm⁻¹ the fit can be off by tens of cm⁻¹, and can hide a weak instability. A mode can be low because its atoms are heavy, so these shares needn't show which atom is held most loosely.", "At 600 K its phonons are strongly damped. Heat then also shifts their frequencies, which is left out, and can change the value by a third or more. The widths and the four-phonon share may be too high, and the conductivity too low, since the crystal has stiff bonds, with phonons up to 1140 cm⁻¹, and where such bonds swing, as in a molecular ion, this method can overstate four-phonon scattering.", "A separate calculation of its harmonic spectrum, by frozen waves, found no imaginary mode at its own wavevectors.", "The remaining notes are on the crystal's structure and ground state.", "Another structure of this formula, one from the Materials Project in space group Fddd, lies 27 meV per atom below the crystal."]}, "run_times": {"this_property": ["Drawing of randomly displaced supercells: 2 s on 4 vCPUs (Intel Xeon).", "r²SCAN single point, 100 runs: from 6 s (56 atoms, 2×2×2 k-mesh) to 44 s (70 atoms, 8 k-points) on 16 vCPUs, summing to 25 min.", "r²SCAN single point, 4 runs (42 atoms, 2×2×2 k-mesh): 18 to 20 s each on 4 vCPUs (AMD EPYC), summing to 75 s.", "r²SCAN DFPT permittivity and Born charges with their ground state (14 atoms, 100 k-points, further k-points of its own for the field's response): 40 s on 16 vCPUs (AMD EPYC).", "phono3py and FourPhonon, phonon Boltzmann transport with three-phonon scattering and randomly sampled four-phonon processes, after a fit of force constants to given forces (14 atoms, 550 three-phonon q-points): 6.3 min on 16 vCPUs (AMD EPYC).", "Together these used 8.5 vCPU-hours."]}}